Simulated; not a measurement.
{"formula": "C9H18N4O2", "space_group": "P-1", "property": "spin–orbit splittings at the band edges", "method": {"name": "r²SCAN with spin–orbit coupling", "program": "dft", "known_error": "In our tests on 11 semiconductors with no atom heavier than tellurium, r²SCAN's split-off energies were typically 5% under the measured ones (in Carrier and Wei, arXiv:cond-mat/0403409), while its gaps are usually too narrow, and its spin splittings have had only one test against measurement (Sakano et al., arXiv:1205.3005)."}, "notes": ["The bands, and so the gap, were made self-consistent with spin–orbit coupling, with no atom moved.", "The crystal has an inversion, which with time reversal keeps every level twofold, so no band's spins are split.", "Coordinates of k are in the reciprocal axes of the conventional cell.", "The remaining notes are on the crystal's structure and ground state.", "In a crystal of molecules, the gap in r²SCAN+rVV10 was typically 35 to 45% narrower than by G₀W₀ in our tests."], "structure": {"cell": {"a": 8.474, "b": 8.493, "c": 8.488, "alpha": 70.86, "beta": 83.01, "gamma": 62.19}, "sites": [["C", "2i", 0.0148, 0.3116, 0.1994], ["C", "2i", 0.0927, 0.7323, 0.2929], ["C", "2i", 0.1127, 0.1007, 0.2676], ["C", "2i", 0.1867, 0.6103, 0.8242], ["C", "2i", 0.2196, 0.8095, 0.1988], ["C", "2i", 0.2168, 0.2128, 0.7007], ["C", "2i", 0.3981, 0.0767, 0.7902], ["C", "2i", 0.4536, 0.6453, 0.71], ["C", "2i", 0.4895, 0.8108, 0.6868], ["H", "2i", 0.0382, 0.3687, 0.2874], ["H", "2i", 0.0672, 0.3618, 0.0801], ["H", "2i", 0.0801, 0.7391, 0.4213], ["H", "2i", 0.1082, 0.0889, 0.0304], ["H", "2i", 0.1273, 0.0261, 0.8085], ["H", "2i", 0.1499, 0.5848, 0.2995], ["H", "2i", 0.19, 0.8118, 0.6093], ["H", "2i", 0.1871, 0.3551, 0.6931], ["H", "2i", 0.2185, 0.2083, 0.5723], ["H", "2i", 0.2556, 0.7757, 0.0818], ["H", "2i", 0.3422, 0.7453, 0.2747], ["H", "2i", 0.3672, 0.2333, 0.3345], ["H", "2i", 0.3969, 0.103, 0.9081], ["H", "2i", 0.4168, 0.9214, 0.5741], ["H", "2i", 0.5022, 0.1059, 0.7145], ["H", "2i", 0.5162, 0.5834, 0.6097], ["H", "2i", 0.5114, 0.5385, 0.8291], ["H", "2i", 0.481, 0.2038, 0.0746], ["O", "2i", 0.1574, 0.0192, 0.4173], ["O", "2i", 0.2698, 0.4703, 0.9424], ["N", "2i", 0.0809, 0.1647, 0.7947], ["N", "2i", 0.142, 0.0118, 0.1548], ["N", "2i", 0.2637, 0.7005, 0.7078], ["N", "2i", 0.4305, 0.8836, 0.8276]], "relaxed_in": "r²SCAN+rVV10", "starting_structure": "a measured one from the Crystallography Open Database"}, "values": {"r²SCAN_gap_without_the_coupling_eV": 4.4, "r²SCAN_gap_with_the_coupling_eV": 4.4, "valence_top_at": "Γ", "conduction_bottom_at": "zone-boundary point k = (0.5, 0.5, 0)", "valence_spin_splitting_meV": 0, "valence_spin_splitting_coefficient_α_eV_Å": 0, "conduction_spin_splitting_meV": 0, "conduction_spin_splitting_coefficient_α_eV_Å": 0}, "ground_state": {"method": "r²SCAN+rVV10", "program": "dft", "energy_above_hull_meV_per_atom": 130, "magnetic_order": "none"}, "notes_on_the_results": {"notes": ["Without the coupling, neither edge is a threefold level that lies clear of the other bands, so no split-off energy is given.", "The remaining notes are on the crystal's structure and ground state.", "Its volume ends 7% smaller than in the measured structure from which it began. The calculation leaves out thermal and zero-point expansion."]}, "run_times": {"this_property": ["r²SCAN single point, 2 runs (66 atoms): 11 s (3×3×3 k-mesh) and 53 s (100 k-points) on 16 vCPUs (Intel Xeon).", "r²SCAN single point with band energies, 3 runs (66 atoms, 3×3×3 k-mesh): from 22 s (bands at 30 k-points) to 39 s (bands at 107 k-points) on 16 vCPUs (Intel Xeon), summing to 91 s.", "r²SCAN+SOC single point with band energies (66 atoms, 3×3×3 k-mesh, with a search for the band edges over many further k-points): 23 s on 16 vCPUs (Intel Xeon).", "Together these used 47 vCPU-minutes."]}}